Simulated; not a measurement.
{"material": "amorphous Nb₇₁Ga₁₉Ta₁₀ oxide", "family": "optical oxide films and glasses", "design": {"base": "Nb", "second": "Ta", "second_percent": 10, "third": "Ga", "third_percent": 19, "fourth": null, "fourth_percent": 0}, "nominal_atomic_percent": {"Ga": 5.74, "Nb": 21.45, "O": 69.79, "Ta": 3.02}, "method": "One cell of this glass, which learned potentials quenched from the melt and DFT then relaxed. One cell's values scatter about the glass's. Springs kept the hot anions from pairing. So fast a quench leaves more disorder than a real glass has, and the composition may really crystallise or unmix. VASP then calculated the cells in r²SCAN+rVV10 at one k-point, without spin. A cell counts as relaxed if no force is over 0.15 eV/Å. A learned potential proposes how the ions follow a strain or a field, and directions in which it slides are pinned. That can leave one cell's modulus a fifth too high. The moduli are Voigt's averages, an upper bound. Neighbours are counted within 1.32 times the cation's usual distance to its three nearest anions, and their means are over the cations. The mean bond length averages each kind of bond's median. The formation energy is from the elements' crystals and molecules, whose runs had their own cutoff and k-meshes, with no correction. The electrons' responses are plain r²SCAN's. The spectrum is of independent electrons on a finer mesh, with the empty bands raised by HSE06's shift. Tauc's line is fitted where α is 30,000 to 200,000 per cm, and no gap is given where it ends well below the cells' lowest transitions. The index is at 633 nm, from ε∞ in a finite field, with that spectrum's dispersion.", "check_against_measurements": {"summary": "Against measurements on dense films and bulk glasses of oxides and oxynitrides, this method's mean error, and its root-mean-square error in a change, were: density 1% low and 5% (45 cases); Young's modulus 18% low and 21% (29 cases); index 1% high and 3% (34 cases); dielectric constant κ 3% low and 37% (76 cases); Tauc gap 13% low and 23% (31 cases, and 1 with no value). Over amorphous materials of all sorts, they were 1% high and 2% for 50 bond lengths, and 1% high and 13% for 53 coordination numbers. No formation energy or thermal conductivity was compared.", "properties": {"density": {"bar": "met", "least_change_taken_as_resolved": "12%"}, "Young's modulus": {"bar": "missed, with an error in a change of 21% (23% among films), against a bar of 11% and 64% for predicting no change", "least_change_taken_as_resolved": "26%"}, "refractive index": {"bar": "missed, with an error in a change of 4.1% among films, against a bar of 3.5% and 19% for predicting no change", "least_change_taken_as_resolved": "7%"}, "dielectric constant κ": {"bar": "missed, with an error in a change of 37% (45% among films), against a bar of 15% and 90% for predicting no change", "least_change_taken_as_resolved": "57%"}, "Tauc gap": {"bar": "missed, with an error in a change of 23%, against a bar of 9% and 39% for predicting no change", "least_change_taken_as_resolved": "26%"}, "mean bond length": {"bar": "missed, with an error in a change of 2.7% among films, against a bar of 2% and 22% for predicting no change", "least_change_taken_as_resolved": "4%"}, "mean coordination number": {"bar": "missed, with an error in a change of 13% (15% among films), against a bar of 10% and 69% for predicting no change", "least_change_taken_as_resolved": "17%"}}}, "atoms_in_the_cell": {"Ga": 5, "Nb": 22, "O": 70, "Ta": 3}, "density_g_per_cm3": 5.149, "mean_coordination": 5.533, "mean_bond_length_angstrom": 1.972, "formation_energy_ev_per_atom": -2.784, "static_dielectric_constant": 25.327, "refractive_index": 2.228, "tauc_gap_ev": 4.142, "electronic_dielectric_constant": 4.716, "hse06_gap_between_levels_at_gamma_ev": 4.17, "failures": ["It gave no elastic constants. They came out unstable, which this method's noise can cause."], "structure_from_the_learned_potential": {"cubic_cell_side_angstrom": 10.965, "positions_angstrom": {"Ga": [[2.375, 5.739, 0.665], [7.513, 4.943, 0.332], [10.354, 9.599, 6.608], [9.975, 6.328, 6.455], [0.929, 4.992, 3.218]], "Nb": [[8.588, 9.682, 9.207], [2.037, 4.71, 6.505], [10.49, 7.826, 3.828], [4.738, 4.366, 9.809], [9.028, 2.323, 9.967], [5.705, 3.538, 6.259], [8.385, 8.021, 1.439], [1.426, 10.192, 2.033], [3.456, 1.154, 10.635], [3.815, 10.058, 4.783], [0.407, 8.315, 10.141], [6.773, 8.051, 4.322], [5.941, 2.986, 2.322], [6.862, 6.575, 7.869], [6.945, 10.956, 6.474], [5.488, 9.215, 9.364], [6.452, 0.219, 1.05], [10.788, 2.341, 2.283], [3.018, 2.321, 4.315], [4.549, 8.097, 1.716], [8.864, 0.058, 3.644], [8.302, 4.687, 3.961]], "O": [[7.671, 6.728, 0.376], [10.23, 4.101, 3.121], [3.781, 6.425, 1.72], [9.561, 6.088, 4.663], [0.359, 5.264, 6.973], [10.485, 2.358, 0.486], [1.558, 4.449, 1.62], [6.625, 3.58, 4.387], [3.385, 5.58, 10.034], [10.665, 2.212, 8.363], [1.549, 2.164, 3.164], [7.135, 9.778, 10.743], [9.479, 8.637, 10.864], [1.648, 7.892, 8.656], [1.011, 6.873, 0.125], [5.107, 1.736, 1.077], [8.617, 9.959, 7.158], [2.6, 1.351, 5.923], [2.105, 10.235, 3.774], [8.237, 2.479, 8.188], [3.089, 6.221, 6.854], [8.784, 3.95, 5.752], [4.972, 0.014, 10.356], [6.86, 1.382, 2.699], [0.22, 2.34, 5.989], [2.886, 8.947, 1.713], [9.351, 0.264, 9.661], [2.782, 9.011, 6.049], [8.619, 1.039, 5.709], [8.659, 6.276, 7.665], [10.134, 10.011, 4.612], [6.249, 1.731, 6.45], [9.582, 6.822, 2.178], [4.923, 8.172, 10.846], [4.158, 0.828, 3.981], [10.186, 8.732, 8.538], [4.285, 3.299, 3.088], [6.355, 5.471, 9.331], [0.64, 10.77, 7.172], [2.37, 1.023, 9.108], [2.219, 3.364, 7.704], [6.477, 7.895, 2.25], [7.646, 4.208, 2.161], [7.186, 8.164, 8.938], [7.626, 1.702, 10.952], [6.231, 5.291, 6.567], [6.804, 7.846, 6.133], [3.576, 2.998, 10.487], [5.807, 4.159, 0.52], [7.105, 6.158, 4.091], [8.79, 4.132, 10.341], [5.288, 10.105, 1.869], [10.704, 7.945, 5.874], [3.786, 9.594, 8.601], [10.762, 0.37, 2.368], [5.039, 3.537, 8.149], [4.001, 3.606, 5.629], [8.517, 8.36, 3.619], [6.674, 10.548, 8.348], [4.984, 7.574, 8.117], [5.137, 10.327, 6.115], [0.085, 8.857, 2.339], [4.769, 8.606, 3.985], [1.864, 4.218, 4.655], [1.015, 6.738, 3.705], [2.387, 0.714, 1.103], [8.191, 10.277, 2.017], [1.091, 9.766, 10.924], [9.233, 1.911, 3.378], [7.244, 10.185, 4.649]], "Ta": [[9.443, 2.454, 6.665], [1.331, 1.494, 7.494], [3.152, 8.048, 7.608]]}}, "structure_relaxed_by_dft": {"cubic_cell_side_angstrom": 10.936, "positions_angstrom": {"Ga": [[2.479, 5.742, 0.686], [7.448, 5.028, 0.059], [10.317, 9.527, 6.668], [10.011, 6.267, 6.501], [0.734, 5.12, 3.105]], "Nb": [[8.541, 9.584, 9.194], [1.965, 4.535, 6.504], [10.477, 7.839, 3.927], [4.701, 4.317, 9.694], [8.99, 2.346, 9.948], [5.6, 3.5, 6.14], [8.488, 7.978, 1.479], [1.451, 10.076, 2.07], [3.495, 1.123, 10.776], [3.402, 10.677, 5.248], [0.45, 8.253, 10.134], [6.711, 8.107, 4.304], [6.131, 3.023, 2.206], [6.83, 6.552, 7.746], [6.941, 10.912, 6.457], [5.408, 9.096, 9.392], [6.431, 0.172, 1.059], [10.651, 2.249, 2.271], [3.024, 3.003, 3.686], [4.599, 8.056, 1.943], [8.911, 10.893, 3.633], [8.294, 4.741, 3.867]], "O": [[7.789, 6.759, 0.311], [10.138, 4.083, 3.011], [3.906, 6.384, 1.711], [9.63, 6.065, 4.691], [0.281, 5.044, 7.045], [10.437, 2.313, 0.446], [1.808, 4.443, 1.783], [6.566, 3.606, 4.178], [3.415, 5.581, 9.982], [10.621, 2.274, 8.504], [1.394, 2.232, 3.091], [7.102, 9.763, 10.675], [9.511, 8.671, 10.837], [1.636, 7.825, 8.634], [1.041, 6.804, 0.176], [5.076, 1.723, 1.108], [8.521, 9.774, 7.128], [2.777, 0.866, 6.493], [2.072, 10.337, 3.817], [8.221, 2.55, 8.12], [2.928, 6.087, 6.84], [8.779, 3.864, 5.598], [4.934, 10.892, 10.365], [6.872, 1.375, 2.677], [0.38, 2.35, 6.124], [2.879, 8.858, 1.834], [9.165, 0.293, 9.5], [2.777, 8.959, 6.005], [8.714, 0.966, 5.838], [8.631, 6.258, 7.644], [10.207, 9.923, 4.681], [6.292, 1.767, 6.293], [9.582, 6.673, 2.255], [4.912, 8.188, 10.9], [3.802, 1.371, 4.066], [10.165, 8.655, 8.536], [4.376, 3.724, 2.665], [6.373, 5.401, 9.24], [0.499, 10.769, 7.344], [2.295, 0.957, 9.336], [2.298, 3.251, 7.761], [6.61, 7.91, 2.187], [7.689, 4.236, 2.018], [7.126, 8.114, 8.895], [7.585, 1.754, 0.07], [6.294, 5.189, 6.456], [6.772, 7.798, 6.118], [3.605, 2.969, 10.406], [5.846, 4.097, 0.365], [7.164, 6.19, 4.041], [8.825, 4.165, 10.226], [5.273, 10.089, 1.974], [10.785, 7.873, 5.954], [3.742, 9.509, 8.546], [10.674, 0.315, 2.362], [4.992, 3.527, 7.966], [3.851, 3.631, 5.463], [8.581, 8.387, 3.584], [6.505, 10.51, 8.237], [4.93, 7.44, 8.077], [5.16, 10.352, 5.839], [0.009, 8.826, 2.326], [4.859, 8.195, 3.93], [1.73, 4.332, 4.56], [1.063, 6.818, 3.63], [2.388, 0.702, 1.248], [8.179, 10.25, 1.971], [1.171, 9.694, 10.914], [9.18, 1.827, 3.482], [7.299, 10.128, 4.616]], "Ta": [[9.472, 2.48, 6.664], [1.283, 1.462, 7.764], [3.123, 7.96, 7.539]]}}, "run_times": ["melt and quench on the learned potential PET-MAD-S 1.6 (with VASP's single points, to correct its pressure), 6 runs (99 to 100 atoms): 6,930 to 12,400 s each on 4 vCPUs (AMD EPYC).", "r²SCAN+rVV10 relaxation in VASP, 6 runs (99 to 100 atoms): 1,190 to 2,464 s each on 16 vCPUs (AMD EPYC).", "r²SCAN response to a field in VASP, 4 runs (99 to 100 atoms): 3,557 to 4,865 s each on 16 vCPUs (AMD EPYC).", "r²SCAN response to a field in VASP (again, by damped steps, as the Born charges had missed their sum rule), 3 runs (99 atoms): 5,579 to 6,567 s each on 16 vCPUs (AMD EPYC).", "r²SCAN+rVV10 force constants in VASP, 4 runs (99 to 100 atoms): 1,084 to 1,725 s each on 16 vCPUs (AMD EPYC, Intel Xeon).", "r²SCAN+rVV10 elastic constants in VASP, 5 runs (99 to 100 atoms): 2,176 to 3,135 s each on 16 vCPUs (AMD EPYC, Intel Xeon).", "HSE06 levels in VASP, 4 runs (99 to 100 atoms): 269 to 377 s each on 16 vCPUs (AMD EPYC, Intel Xeon).", "r²SCAN optical spectrum in VASP, 4 runs (99 to 100 atoms): 581 to 1,330 s each on 16 vCPUs (AMD EPYC, Intel Xeon).", "r²SCAN+rVV10 elastic constants in VASP, with no result: 2,170 s on 16 vCPUs (AMD EPYC)."]}